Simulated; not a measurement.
{"formula": "Sr2W2N5", "space_group": "C2/m", "property": "surface energy and work function", "of": {"face": "(0 0 1)", "termination": "N, with Sr at 0.49 Å beneath it as cut"}, "method": {"name": "r²SCAN on a slab", "program": "dft", "known_error": "In our r²SCAN tests, work functions were 0.2 eV too low on average and up to 0.7 (37 faces of 16 crystals), and five elements' mean surface energies within 21% of measurement; compounds' are untested."}, "notes": ["The surface stress is rough: in our test on one face of a metal, it went from 0.8 to 1.9 N/m with the mesh and the thickness.", "The cut breaks 17.5 Sr–N (2.61 Å) bonds per nm², for the two new faces together.", "The slab is bare and stoichiometric. A learned potential (PET-OMat) chose its cut and starting positions, from which r²SCAN relaxed it, with its middle held. A reconstruction may have been missed, and no other thickness was tried.", "The values leave out spin–orbit coupling."], "values": {"surface_energy_J_per_m2": 0.71, "work_function_eV": 1.96, "tensile_surface_stress_averaged_over_directions_N_per_m": -0.8, "outer_atoms_move_out_from_slab_middle_A": {"N": -0.12}}, "structure": {"cell": {"a": 11.814, "b": 3.878, "c": 6.214, "beta": 100.42}, "sites": [["Sr", "4i", 0.4132, 0, 0.6827], ["W", "4i", 0.1477, 0, 0.893], ["N", "2a", 0, 0, 0], ["N", "4i", 0.122, 0, 0.6023], ["N", "4i", 0.3229, 0, 0.0175]], "relaxed_in": "r²SCAN", "starting_structure": "a calculated one from the Open Quantum Materials Database", "slab": {"atoms": 27, "thickness_A": 18.3, "surface_cell": {"a": 3.88, "b": 6.22, "gamma": 71.8}}}, "ground_state": {"method": "r²SCAN", "program": "dft", "energy_above_hull_meV_per_atom": 48, "magnetic_order": "none"}, "run_times": {"this_property": ["The learned potential PET-OMat, first guess at the structure, which DFT may not use (9 atoms): 12 s on 4 vCPUs (AMD EPYC).", "The learned potential PET-OMat, screening and relaxations of candidate slabs, 3 runs (at most 112 atoms): from 52 s (1 face) to 7.0 min (14 faces) on 16 vCPUs, summing to 9.4 min.", "r²SCAN relaxation in a fixed cell, 3 runs (cell with vacuum): from 36 s (27 atoms, 60 k-points, 6 steps) to 48 s (54 atoms, 24 k-points, 7 steps) on 16 vCPUs, summing to 2.1 min.", "r²SCAN single point, 6 runs: from 17 s (9 atoms, 2,156 k-points) to 57 s (54 atoms, 45 k-points, cell with vacuum) on 16 vCPUs, summing to 3.2 min.", "Together these used 4.0 vCPU-hours.", "These runs were for 3 cuts of its faces together."]}}